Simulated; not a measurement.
{"material": "amorphous Si₀.₇Ta₀.₃O₁.₃₁N₀.₅₆ on GaN", "family": "amorphous insulators on GaN and silicon carbide", "design": {"channel": "GaN", "host": "Si", "guest": "Ta", "share": 0.3, "nitrogen": 0.3}, "what": "one periodic stack of amorphous Si₀.₇Ta₀.₃O₁.₃₁N₀.₅₆ and GaN(0001), with two interfaces", "formula": "Ga120Ta13H18N147O61Si30", "method": "Quenched from the melt with the learned potential PET-MAD, and partly relaxed in r²SCAN with the channel's inner planes held. The barriers use this stack's line-up, HSE06 edges for the channel, and dielectric-dependent PBE0 edges for the vibrating glass. The channel is two mirrored halves, whose backs are capped with hydrogen and face each other across a gap.", "check_against_measurements": {"summary": "Barriers for holes were compared with 18 photoemission values from three groups, mostly of simple oxides on GaN. A change of insulator within one group's values was 0.63 eV off, against 1.03 eV for predicting no change, but among the metal oxides alone it was hardly better than predicting no change. Barriers for electrons failed the same check (1.6 eV off, no better than no change), and oxynitrides, the interface's own dipole and the other properties are unchecked.", "properties": {"barrier for holes": {"bar": "missed, with an error in a change of 0.63 eV, where 0.5 was allowed and predicting no change gives 1.03", "least_change_taken_as_resolved": "0.65 eV"}}, "failed": {"barrier for electrons": "an error in a change of 1.63 eV, against a bar of 0.50 and 1.60 for predicting no change"}}, "known_limit": "Against 12 measured cases on GaN and SiC, ten of this method's conduction edges were within about 0.8 eV, as often high as low. MgO's was about 3 eV too low, and that of an oxide of Al and Ti 1.5 eV too high. So a change in the barrier for electrons between insulators was no better than predicting none.", "caveats": ["By our own rule, a cell is partly crystallised if its cations' strongest Bragg peak is over half a perfect crystal's. Glassy ones have 0.15 to 0.4 of it, and some lie between.", "The hybrid's gaps of these glasses can miss those of real films by about 2 eV either way. Silica's is 9.9 eV against a measured 8.9 (Afanas'ev and Stesmans, 2000), and MgO's barriers on GaN are 2.3 eV for holes and 0.1 for electrons, against a measured 1.2 and 2.8 (Supardan and colleagues, 2019)."], "against_photoemission": "This very pair wasn't compared. In the check's SiO₂ on GaN, the barrier for holes is within 0.1 eV of the median of 2 series of measurements (whose values span 1.2 eV). Nitrogen moves the valence edge, and this design may miss by another amount.", "quench_ps": 13.8, "partly_crystallised": false, "strongest_bragg_peak_of_the_cations": 0.168, "barriers_ev": {"electrons": 2.399, "holes": 0.006}, "r2scan_gap_at_one_k_point_ev": 0.09, "largest_force_left_ev_angstrom": 0.367, "structure_from_learned_potential": {"lattice_angstrom": [[9.567, 5.524, 0.0], [-9.567, 5.524, 0.0], [0.0, 0.0, 47.985]], "sites_fractional": [["Ga", 0.9825, 0.483, 0.5843], ["Ga", 0.1643, 0.8313, 0.5794], ["Ga", 0.0014, 0.0075, 0.5787], ["Ga", 0.1546, 0.3341, 0.5856], ["Ga", 0.336, 0.6707, 0.5875], ["Ga", 0.3304, 0.1654, 0.585], ["Ga", 0.4991, 0.5025, 0.5862], ["Ga", 0.6631, 0.8347, 0.581], ["Ga", 0.4959, 0.9978, 0.5828], ["Ga", 0.6849, 0.332, 0.5863], ["Ga", 0.8257, 0.6645, 0.5851], ["Ga", 0.8331, 0.1846, 0.5816], ["N", 0.1586, 0.6593, 0.5743], ["N", 0.3278, 0.9987, 0.5704], ["N", 0.1677, 0.1739, 0.5709], ["N", 0.3293, 0.4993, 0.5739], ["N", 0.4956, 0.8318, 0.5698], ["N", 0.5057, 0.3332, 0.5756], ["N", 0.6643, 0.667, 0.5704], ["N", 0.8339, 0.0091, 0.5719], ["N", 0.6577, 0.1615, 0.5692], ["N", 0.8309, 0.5068, 0.5703], ["N", 0.9962, 0.8347, 0.5732], ["N", 0.0035, 0.337, 0.5668], ["Ga", 0.1659, 0.6632, 0.5309], ["Ga", 0.3342, 0.0013, 0.5296], ["Ga", 0.1685, 0.1701, 0.5299], ["Ga", 0.3325, 0.4999, 0.5318], ["Ga", 0.4986, 0.8328, 0.5298], ["Ga", 0.5021, 0.3341, 0.532], ["Ga", 0.6659, 0.6655, 0.5301], ["Ga", 0.8323, 0.0017, 0.5297], ["Ga", 0.6654, 0.1665, 0.5294], ["Ga", 0.8328, 0.5002, 0.5302], ["Ga", 0.9982, 0.8318, 0.5295], ["Ga", 0.0013, 0.334, 0.5283], ["N", 0.0, 0.5, 0.5173], ["N", 0.1667, 0.8333, 0.5173], ["N", 0.0, 0.0, 0.5173], ["N", 0.1667, 0.3333, 0.5173], ["N", 0.3333, 0.6667, 0.5173], ["N", 0.3333, 0.1667, 0.5173], ["N", 0.5, 0.5, 0.5173], ["N", 0.6667, 0.8333, 0.5173], ["N", 0.5, 0.0, 0.5173], ["N", 0.6667, 0.3333, 0.5173], ["N", 0.8333, 0.6667, 0.5173], ["N", 0.8333, 0.1667, 0.5173], ["Ga", 0.0, 0.5, 0.4765], ["Ga", 0.1667, 0.8333, 0.4765], ["Ga", 0.0, 0.0, 0.4765], ["Ga", 0.1667, 0.3333, 0.4765], ["Ga", 0.3333, 0.6667, 0.4765], ["Ga", 0.3333, 0.1667, 0.4765], ["Ga", 0.5, 0.5, 0.4765], ["Ga", 0.6667, 0.8333, 0.4765], ["Ga", 0.5, 0.0, 0.4765], ["Ga", 0.6667, 0.3333, 0.4765], ["Ga", 0.8333, 0.6667, 0.4765], ["Ga", 0.8333, 0.1667, 0.4765], ["N", 0.1667, 0.6667, 0.4631], ["N", 0.3333, 1.0, 0.4631], ["N", 0.1667, 0.1667, 0.4631], ["N", 0.3333, 0.5, 0.4631], ["N", 0.5, 0.8333, 0.4631], ["N", 0.5, 0.3333, 0.4631], ["N", 0.6667, 0.6667, 0.4631], ["N", 0.8333, 1.0, 0.4631], ["N", 0.6667, 0.1667, 0.4631], ["N", 0.8333, 0.5, 0.4631], ["N", 0.0, 0.8333, 0.4631], ["N", 1.0, 0.3333, 0.4631], ["Ga", 0.1667, 0.6667, 0.4223], ["Ga", 0.3333, 1.0, 0.4223], ["Ga", 0.1667, 0.1667, 0.4223], ["Ga", 0.3333, 0.5, 0.4223], ["Ga", 0.5, 0.8333, 0.4223], ["Ga", 0.5, 0.3333, 0.4223], ["Ga", 0.6667, 0.6667, 0.4223], ["Ga", 0.8333, 1.0, 0.4223], ["Ga", 0.6667, 0.1667, 0.4223], ["Ga", 0.8333, 0.5, 0.4223], ["Ga", 0.0, 0.8333, 0.4223], ["Ga", 1.0, 0.3333, 0.4223], ["N", 0.0, 0.5, 0.409], ["N", 0.1667, 0.8333, 0.409], ["N", 0.0, 0.0, 0.409], ["N", 0.1667, 0.3333, 0.409], ["N", 0.3333, 0.6667, 0.409], ["N", 0.3333, 0.1667, 0.409], ["N", 0.5, 0.5, 0.409], ["N", 0.6667, 0.8333, 0.409], ["N", 0.5, 0.0, 0.409], ["N", 0.6667, 0.3333, 0.409], ["N", 0.8333, 0.6667, 0.409], ["N", 0.8333, 0.1667, 0.409], ["Ga", 0.0, 0.5, 0.3682], ["Ga", 0.1667, 0.8333, 0.3682], ["Ga", 0.0, 0.0, 0.3682], ["Ga", 0.1667, 0.3333, 0.3682], ["Ga", 0.3333, 0.6667, 0.3682], ["Ga", 0.3333, 0.1667, 0.3682], ["Ga", 0.5, 0.5, 0.3682], ["Ga", 0.6667, 0.8333, 0.3682], ["Ga", 0.5, 0.0, 0.3682], ["Ga", 0.6667, 0.3333, 0.3682], ["Ga", 0.8333, 0.6667, 0.3682], ["Ga", 0.8333, 0.1667, 0.3682], ["N", 0.1667, 0.6667, 0.3549], ["N", 0.3333, 1.0, 0.3549], ["N", 0.1667, 0.1667, 0.3549], ["N", 0.3333, 0.5, 0.3549], ["N", 0.5, 0.8333, 0.3549], ["N", 0.5, 0.3333, 0.3549], ["N", 0.6667, 0.6667, 0.3549], ["N", 0.8333, 1.0, 0.3549], ["N", 0.6667, 0.1667, 0.3549], ["N", 0.8333, 0.5, 0.3549], ["N", 0.0, 0.8333, 0.3549], ["N", 1.0, 0.3333, 0.3549], ["H", 0.3333, 1.0, 0.3336], ["H", 0.1667, 0.1667, 0.3336], ["H", 0.3333, 0.5, 0.3336], ["H", 0.5, 0.8333, 0.3336], ["H", 0.6667, 0.6667, 0.3336], ["H", 0.6667, 0.1667, 0.3336], ["H", 0.8333, 0.5, 0.3336], ["H", 0.0, 0.8333, 0.3336], ["H", 1.0, 0.3333, 0.3336], ["Ga", 0.0145, 0.5049, 0.9995], ["Ga", 0.1908, 0.8406, 0.9984], ["Ga", 0.0151, 0.005, 0.0013], ["Ga", 0.1809, 0.3389, 0.9992], ["Ga", 0.3492, 0.6633, 0.0007], ["Ga", 0.3445, 0.1738, 0.0004], ["Ga", 0.5195, 0.5051, 0.0002], ["Ga", 0.6774, 0.8428, 0.0038], ["Ga", 0.5126, 0.007, 0.0025], ["Ga", 0.6823, 0.3421, 0.0002], ["Ga", 0.8551, 0.6787, 0.9948], ["Ga", 0.8487, 0.1676, 0.9987], ["N", 0.1817, 0.6689, 0.013], ["N", 0.3436, 0.0074, 0.0141], ["N", 0.1779, 0.1732, 0.0139], ["N", 0.3481, 0.4971, 0.0146], ["N", 0.5051, 0.8356, 0.0149], ["N", 0.514, 0.3351, 0.014], ["N", 0.6856, 0.6776, 0.012], ["N", 0.8501, 0.007, 0.0149], ["N", 0.684, 0.1749, 0.0125], ["N", 0.8471, 0.5102, 0.012], ["N", 0.0188, 0.8387, 0.0121], ["N", 0.0119, 0.338, 0.0129], ["Ga", 0.1685, 0.6672, 0.0537], ["Ga", 0.3331, 0.0005, 0.0543], ["Ga", 0.1681, 0.168, 0.0542], ["Ga", 0.3345, 0.4987, 0.0545], ["Ga", 0.4993, 0.8329, 0.055], ["Ga", 0.5013, 0.333, 0.0543], ["Ga", 0.6699, 0.6678, 0.0536], ["Ga", 0.8363, 0.0021, 0.0549], ["Ga", 0.6697, 0.1686, 0.0539], ["Ga", 0.8355, 0.5025, 0.0533], ["Ga", 0.002, 0.8333, 0.0531], ["Ga", 0.0016, 0.3339, 0.0536], ["N", 0.0, 0.5, 0.0675], ["N", 0.1667, 0.8333, 0.0675], ["N", 0.0, 0.0, 0.0675], ["N", 0.1667, 0.3333, 0.0675], ["N", 0.3333, 0.6667, 0.0675], ["N", 0.3333, 0.1667, 0.0675], ["N", 0.5, 0.5, 0.0675], ["N", 0.6667, 0.8333, 0.0675], ["N", 0.5, 0.0, 0.0675], ["N", 0.6667, 0.3333, 0.0675], ["N", 0.8333, 0.6667, 0.0675], ["N", 0.8333, 0.1667, 0.0675], ["Ga", 0.0, 0.5, 0.1082], ["Ga", 0.1667, 0.8333, 0.1082], ["Ga", 0.0, 0.0, 0.1082], ["Ga", 0.1667, 0.3333, 0.1082], ["Ga", 0.3333, 0.6667, 0.1082], ["Ga", 0.3333, 0.1667, 0.1082], ["Ga", 0.5, 0.5, 0.1082], ["Ga", 0.6667, 0.8333, 0.1082], ["Ga", 0.5, 0.0, 0.1082], ["Ga", 0.6667, 0.3333, 0.1082], ["Ga", 0.8333, 0.6667, 0.1082], ["Ga", 0.8333, 0.1667, 0.1082], ["N", 0.1667, 0.6667, 0.1216], ["N", 0.3333, 1.0, 0.1216], ["N", 0.1667, 0.1667, 0.1216], ["N", 0.3333, 0.5, 0.1216], ["N", 0.5, 0.8333, 0.1216], ["N", 0.5, 0.3333, 0.1216], ["N", 0.6667, 0.6667, 0.1216], ["N", 0.8333, 1.0, 0.1216], ["N", 0.6667, 0.1667, 0.1216], ["N", 0.8333, 0.5, 0.1216], ["N", 0.0, 0.8333, 0.1216], ["N", 1.0, 0.3333, 0.1216], ["Ga", 0.1667, 0.6667, 0.1624], ["Ga", 0.3333, 1.0, 0.1624], ["Ga", 0.1667, 0.1667, 0.1624], ["Ga", 0.3333, 0.5, 0.1624], ["Ga", 0.5, 0.8333, 0.1624], ["Ga", 0.5, 0.3333, 0.1624], ["Ga", 0.6667, 0.6667, 0.1624], ["Ga", 0.8333, 1.0, 0.1624], ["Ga", 0.6667, 0.1667, 0.1624], ["Ga", 0.8333, 0.5, 0.1624], ["Ga", 0.0, 0.8333, 0.1624], ["Ga", 1.0, 0.3333, 0.1624], ["N", 0.0, 0.5, 0.1757], ["N", 0.1667, 0.8333, 0.1757], ["N", 0.0, 0.0, 0.1757], ["N", 0.1667, 0.3333, 0.1757], ["N", 0.3333, 0.6667, 0.1757], ["N", 0.3333, 0.1667, 0.1757], ["N", 0.5, 0.5, 0.1757], ["N", 0.6667, 0.8333, 0.1757], ["N", 0.5, 0.0, 0.1757], ["N", 0.6667, 0.3333, 0.1757], ["N", 0.8333, 0.6667, 0.1757], ["N", 0.8333, 0.1667, 0.1757], ["Ga", 0.0, 0.5, 0.2165], ["Ga", 0.1667, 0.8333, 0.2165], ["Ga", 0.0, 0.0, 0.2165], ["Ga", 0.1667, 0.3333, 0.2165], ["Ga", 0.3333, 0.6667, 0.2165], ["Ga", 0.3333, 0.1667, 0.2165], ["Ga", 0.5, 0.5, 0.2165], ["Ga", 0.6667, 0.8333, 0.2165], ["Ga", 0.5, 0.0, 0.2165], ["Ga", 0.6667, 0.3333, 0.2165], ["Ga", 0.8333, 0.6667, 0.2165], ["Ga", 0.8333, 0.1667, 0.2165], ["N", 0.1667, 0.6667, 0.2298], ["N", 0.3333, 1.0, 0.2298], ["N", 0.1667, 0.1667, 0.2298], ["N", 0.3333, 0.5, 0.2298], ["N", 0.5, 0.8333, 0.2298], ["N", 0.5, 0.3333, 0.2298], ["N", 0.6667, 0.6667, 0.2298], ["N", 0.8333, 1.0, 0.2298], ["N", 0.6667, 0.1667, 0.2298], ["N", 0.8333, 0.5, 0.2298], ["N", 0.0, 0.8333, 0.2298], ["N", 1.0, 0.3333, 0.2298], ["H", 0.3333, 1.0, 0.2511], ["H", 0.1667, 0.1667, 0.2511], ["H", 0.3333, 0.5, 0.2511], ["H", 0.5, 0.8333, 0.2511], ["H", 0.6667, 0.6667, 0.2511], ["H", 0.6667, 0.1667, 0.2511], ["H", 0.8333, 0.5, 0.2511], ["H", 0.0, 0.8333, 0.2511], ["H", 1.0, 0.3333, 0.2511], ["O", 0.8937, 0.061, 0.911], ["N", 0.6258, 0.4144, 0.8375], ["Si", 0.4227, 0.7332, 0.9019], ["Ta", 0.0483, 0.1828, 0.9401], ["N", 0.8416, 0.4818, 0.7964], ["O", 0.5758, 0.9036, 0.6587], ["Si", 0.9705, 0.9317, 0.6716], ["N", 0.0118, 0.6512, 0.8402], ["N", 0.6233, 0.5776, 0.6832], ["O", 0.4946, 0.0319, 0.9656], ["O", 0.0242, 0.0397, 0.963], ["O", 0.4075, 0.9631, 0.8374], ["Si", 0.2173, 0.1779, 0.8732], ["Si", 0.3725, 0.2727, 0.9332], ["O", 0.8799, 0.2084, 0.8693], ["N", 0.1851, 0.3546, 0.9586], ["O", 0.4282, 0.5938, 0.7199], ["N", 0.2254, 0.1614, 0.9124], ["Ta", 0.9848, 0.4758, 0.6958], ["N", 0.1174, 0.7692, 0.8581], ["Si", 0.0645, 0.6849, 0.9472], ["Ta", 0.5104, 0.0309, 0.743], ["O", 0.2518, 0.2251, 0.7723], ["O", 0.0832, 0.4729, 0.8649], ["Ta", 0.7993, 0.5931, 0.829], ["O", 0.7309, 0.5661, 0.9194], ["Si", 0.3196, 0.5056, 0.9433], ["N", 0.1824, 0.6092, 0.7058], ["O", 0.3602, 0.7214, 0.624], ["O", 0.4046, 0.4331, 0.9297], ["Ta", 0.7895, 0.6532, 0.7094], ["O", 0.4798, 0.3762, 0.7258], ["Si", 0.7301, 0.3053, 0.7891], ["Si", 0.9279, 0.2831, 0.6343], ["O", 0.3378, 0.1994, 0.963], ["O", 0.4657, 0.684, 0.7846], ["O", 0.5823, 0.1761, 0.8766], ["N", 0.3199, 0.8654, 0.665], ["O", 0.877, 0.3137, 0.7712], ["Si", 0.5643, 0.1704, 0.9096], ["O", 0.0746, 0.3089, 0.6209], ["O", 0.9341, 0.7947, 0.8998], ["Si", 0.2335, 0.2096, 0.6902], ["O", 0.7506, 0.8147, 0.9321], ["N", 0.0205, 0.5186, 0.959], ["O", 0.207, 0.8729, 0.7065], ["O", 0.7629, 0.9378, 0.8666], ["Si", 0.9882, 0.4822, 0.7835], ["Ta", 0.4418, 0.269, 0.7597], ["N", 0.7133, 0.6731, 0.7409], ["N", 0.8823, 0.1872, 0.958], ["O", 0.948, 0.3602, 0.6639], ["O", 0.3531, 0.7976, 0.881], ["O", 0.8015, 0.6461, 0.6243], ["O", 0.4009, 0.6274, 0.9661], ["N", 0.8465, 0.3342, 0.6098], ["O", 0.8514, 0.5191, 0.7118], ["N", 0.6759, 0.1938, 0.8159], ["Si", 0.9677, 0.3558, 0.8848], ["O", 0.9328, 0.3172, 0.7193], ["O", 0.0358, 0.3334, 0.9137], ["N", 0.3187, 0.1216, 0.6765], ["O", 0.1077, 0.585, 0.7622], ["Ta", 0.7071, 0.9659, 0.9348], ["N", 0.6019, 0.2375, 0.7646], ["O", 0.7386, 0.6901, 0.8561], ["O", 0.0668, 0.8986, 0.6485], ["O", 0.9893, 0.1684, 0.7546], ["Ta", 0.6167, 0.6359, 0.7764], ["Ta", 0.4485, 0.3787, 0.825], ["O", 0.8656, 0.3996, 0.9019], ["O", 0.0358, 0.6411, 0.6708], ["O", 0.4996, 0.0569, 0.704], ["Si", 0.8737, 0.2087, 0.7455], ["O", 0.6819, 0.9345, 0.9714], ["Ta", 0.2893, 0.6282, 0.7409], ["O", 0.7335, 0.369, 0.9579], ["O", 0.2617, 0.1184, 0.6199], ["N", 0.7641, 0.6934, 0.8013], ["N", 0.5175, 0.4416, 0.7836], ["O", 0.6729, 0.8307, 0.6191], ["N", 0.2274, 0.8176, 0.9582], ["O", 0.1833, 0.1966, 0.7216], ["N", 0.0563, 0.1056, 0.8636], ["N", 0.0897, 0.1118, 0.6688], ["O", 0.4859, 0.0013, 0.6202], ["Si", 0.6552, 0.775, 0.8605], ["O", 0.2928, 0.0768, 0.871], ["Si", 0.0762, 0.7916, 0.8923], ["Ta", 0.6734, 0.6673, 0.6451], ["N", 0.2765, 0.6844, 0.8295], ["Si", 0.4161, 0.6666, 0.818], ["Si", 0.836, 0.7299, 0.928], ["O", 0.9404, 0.8327, 0.6993], ["Si", 0.2963, 0.8165, 0.851], ["N", 0.4044, 0.8291, 0.7458], ["Si", 0.1968, 0.0623, 0.6496], ["Si", 0.4641, 0.4854, 0.704], ["Si", 0.16, 0.2589, 0.751], ["Si", 0.1042, 0.5587, 0.8363], ["O", 0.5614, 0.7737, 0.834], ["O", 0.5424, 0.7138, 0.8864], ["N", 0.5322, 0.2952, 0.9224], ["N", 0.805, 0.8723, 0.661], ["Si", 0.9064, 0.0764, 0.8755], ["O", 0.3828, 0.5109, 0.8247], ["O", 0.6837, 0.1426, 0.9229], ["O", 0.8206, 0.1107, 0.6362], ["N", 0.9298, 0.7189, 0.9561], ["O", 0.5177, 0.5484, 0.6239], ["O", 0.3947, 0.0245, 0.9172], ["Ta", 0.887, 0.3506, 0.9398], ["Si", 0.2488, 0.0155, 0.9027], ["Si", 0.3933, 0.9134, 0.9446], ["O", 0.0768, 0.6766, 0.9133], ["O", 0.3037, 0.5876, 0.916], ["Si", 0.6485, 0.44, 0.9411], ["O", 0.0596, 0.4527, 0.8102], ["N", 0.4982, 0.8594, 0.9272], ["Si", 0.346, 0.9943, 0.6895], ["O", 0.4032, 0.1943, 0.8132], ["O", 0.6032, 0.4981, 0.9672], ["O", 0.7149, 0.0853, 0.7424], ["O", 0.3381, 0.3182, 0.8593], ["O", 0.3355, 0.3772, 0.6834], ["Si", 0.1854, 0.7445, 0.6856], ["Ta", 0.5297, 0.1629, 0.838], ["Si", 0.4329, 0.8683, 0.6411], ["O", 0.2136, 0.424, 0.7503], ["O", 0.3628, 0.0748, 0.747], ["Si", 0.726, 0.9487, 0.6451]]}, "structure_after_r2scan": {"lattice_angstrom": [[9.567, 5.524, 0.0], [-9.567, 5.524, 0.0], [0.0, 0.0, 47.985]], "sites_fractional": [["Ga", 0.9801, 0.4825, 0.5849], ["Ga", 0.1623, 0.8314, 0.5808], ["Ga", 0.0098, 0.0104, 0.5825], ["Ga", 0.151, 0.3328, 0.5855], ["Ga", 0.3335, 0.6703, 0.5875], ["Ga", 0.3219, 0.1604, 0.5861], ["Ga", 0.4943, 0.5011, 0.5866], ["Ga", 0.6627, 0.8346, 0.5813], ["Ga", 0.4916, 0.9964, 0.5833], ["Ga", 0.6836, 0.3309, 0.5876], ["Ga", 0.8215, 0.6625, 0.5865], ["Ga", 0.832, 0.1815, 0.5826], ["N", 0.1565, 0.6595, 0.574], ["N", 0.3247, 0.9986, 0.5702], ["N", 0.1679, 0.177, 0.5702], ["N", 0.3256, 0.4989, 0.5736], ["N", 0.4945, 0.8322, 0.5699], ["N", 0.5006, 0.3297, 0.5767], ["N", 0.6613, 0.6654, 0.5707], ["N", 0.8372, 0.0077, 0.5728], ["N", 0.6561, 0.1598, 0.57], ["N", 0.8278, 0.5057, 0.5708], ["N", 0.9932, 0.8327, 0.5737], ["N", 0.9998, 0.3363, 0.5669], ["Ga", 0.1653, 0.6635, 0.5313], ["Ga", 0.3333, 0.001, 0.5299], ["Ga", 0.1677, 0.1695, 0.53], ["Ga", 0.3319, 0.4997, 0.532], ["Ga", 0.4984, 0.8329, 0.5301], ["Ga", 0.5013, 0.3333, 0.5327], ["Ga", 0.6658, 0.6653, 0.5305], ["Ga", 0.8339, 0.0019, 0.5307], ["Ga", 0.6652, 0.1663, 0.53], ["Ga", 0.8325, 0.5004, 0.5307], ["Ga", 0.9978, 0.8323, 0.5304], ["Ga", 0.001, 0.334, 0.5285], ["N", 0.0, 0.5, 0.5173], ["N", 0.1667, 0.8333, 0.5173], ["N", 0.0, 0.0, 0.5173], ["N", 0.1667, 0.3333, 0.5173], ["N", 0.3333, 0.6667, 0.5173], ["N", 0.3333, 0.1667, 0.5173], ["N", 0.5, 0.5, 0.5173], ["N", 0.6667, 0.8333, 0.5173], ["N", 0.5, 0.0, 0.5173], ["N", 0.6667, 0.3333, 0.5173], ["N", 0.8333, 0.6667, 0.5173], ["N", 0.8333, 0.1667, 0.5173], ["Ga", 0.0, 0.5, 0.4765], ["Ga", 0.1667, 0.8333, 0.4765], ["Ga", 0.0, 0.0, 0.4765], ["Ga", 0.1667, 0.3333, 0.4765], ["Ga", 0.3333, 0.6667, 0.4765], ["Ga", 0.3333, 0.1667, 0.4765], ["Ga", 0.5, 0.5, 0.4765], ["Ga", 0.6667, 0.8333, 0.4765], ["Ga", 0.5, 0.0, 0.4765], ["Ga", 0.6667, 0.3333, 0.4765], ["Ga", 0.8333, 0.6667, 0.4765], ["Ga", 0.8333, 0.1667, 0.4765], ["N", 0.1667, 0.6667, 0.4631], ["N", 0.3333, 1.0, 0.4631], ["N", 0.1667, 0.1667, 0.4631], ["N", 0.3333, 0.5, 0.4631], ["N", 0.5, 0.8333, 0.4631], ["N", 0.5, 0.3333, 0.4631], ["N", 0.6667, 0.6667, 0.4631], ["N", 0.8333, 1.0, 0.4631], ["N", 0.6667, 0.1667, 0.4631], ["N", 0.8333, 0.5, 0.4631], ["N", 0.0, 0.8333, 0.4631], ["N", 1.0, 0.3333, 0.4631], ["Ga", 0.1667, 0.6667, 0.4223], ["Ga", 0.3333, 1.0, 0.4223], ["Ga", 0.1667, 0.1667, 0.4223], ["Ga", 0.3333, 0.5, 0.4223], ["Ga", 0.5, 0.8333, 0.4223], ["Ga", 0.5, 0.3333, 0.4223], ["Ga", 0.6667, 0.6667, 0.4223], ["Ga", 0.8333, 1.0, 0.4223], ["Ga", 0.6667, 0.1667, 0.4223], ["Ga", 0.8333, 0.5, 0.4223], ["Ga", 0.0, 0.8333, 0.4223], ["Ga", 1.0, 0.3333, 0.4223], ["N", 0.0, 0.5, 0.409], ["N", 0.1667, 0.8333, 0.409], ["N", 0.0, 0.0, 0.409], ["N", 0.1667, 0.3333, 0.409], ["N", 0.3333, 0.6667, 0.409], ["N", 0.3333, 0.1667, 0.409], ["N", 0.5, 0.5, 0.409], ["N", 0.6667, 0.8333, 0.409], ["N", 0.5, 0.0, 0.409], ["N", 0.6667, 0.3333, 0.409], ["N", 0.8333, 0.6667, 0.409], ["N", 0.8333, 0.1667, 0.409], ["Ga", 0.0, 0.5, 0.3682], ["Ga", 0.1667, 0.8333, 0.3682], ["Ga", 0.0, 0.0, 0.3682], ["Ga", 0.1667, 0.3333, 0.3682], ["Ga", 0.3333, 0.6667, 0.3682], ["Ga", 0.3333, 0.1667, 0.3682], ["Ga", 0.5, 0.5, 0.3682], ["Ga", 0.6667, 0.8333, 0.3682], ["Ga", 0.5, 0.0, 0.3682], ["Ga", 0.6667, 0.3333, 0.3682], ["Ga", 0.8333, 0.6667, 0.3682], ["Ga", 0.8333, 0.1667, 0.3682], ["N", 0.1667, 0.6667, 0.3549], ["N", 0.3333, 1.0, 0.3549], ["N", 0.1667, 0.1667, 0.3549], ["N", 0.3333, 0.5, 0.3549], ["N", 0.5, 0.8333, 0.3549], ["N", 0.5, 0.3333, 0.3549], ["N", 0.6667, 0.6667, 0.3549], ["N", 0.8333, 1.0, 0.3549], ["N", 0.6667, 0.1667, 0.3549], ["N", 0.8333, 0.5, 0.3549], ["N", 0.0, 0.8333, 0.3549], ["N", 1.0, 0.3333, 0.3549], ["H", 0.3333, 1.0, 0.3336], ["H", 0.1667, 0.1667, 0.3336], ["H", 0.3333, 0.5, 0.3336], ["H", 0.5, 0.8333, 0.3336], ["H", 0.6667, 0.6667, 0.3336], ["H", 0.6667, 0.1667, 0.3336], ["H", 0.8333, 0.5, 0.3336], ["H", 0.0, 0.8333, 0.3336], ["H", 1.0, 0.3333, 0.3336], ["Ga", 0.0073, 0.5011, 0.9996], ["Ga", 0.1824, 0.8359, 0.9982], ["Ga", 0.0077, 0.0018, 0.0014], ["Ga", 0.1734, 0.3343, 0.9992], ["Ga", 0.3419, 0.6579, 0.0002], ["Ga", 0.3371, 0.1696, 0.0003], ["Ga", 0.5118, 0.5009, 0.0002], ["Ga", 0.6715, 0.8413, 0.0028], ["Ga", 0.5038, 0.0016, 0.002], ["Ga", 0.6747, 0.338, 0.0005], ["Ga", 0.8464, 0.6748, 0.9951], ["Ga", 0.842, 0.1676, 0.9996], ["N", 0.1761, 0.6655, 0.0128], ["N", 0.3364, 0.0031, 0.014], ["N", 0.1712, 0.1692, 0.0141], ["N", 0.3421, 0.4935, 0.0145], ["N", 0.4993, 0.8312, 0.0144], ["N", 0.5071, 0.3315, 0.0141], ["N", 0.6788, 0.675, 0.0116], ["N", 0.842, 0.0042, 0.0147], ["N", 0.6749, 0.1698, 0.0127], ["N", 0.8402, 0.5066, 0.0123], ["N", 0.0119, 0.8352, 0.012], ["N", 0.0068, 0.3362, 0.0135], ["Ga", 0.168, 0.6666, 0.0535], ["Ga", 0.3323, 0.0001, 0.0541], ["Ga", 0.1673, 0.1677, 0.0541], ["Ga", 0.3339, 0.4983, 0.0543], ["Ga", 0.4988, 0.8324, 0.0546], ["Ga", 0.5004, 0.3325, 0.0542], ["Ga", 0.6693, 0.6677, 0.0532], ["Ga", 0.8351, 0.0015, 0.0547], ["Ga", 0.6683, 0.1677, 0.0538], ["Ga", 0.8346, 0.502, 0.0533], ["Ga", 0.0015, 0.8329, 0.053], ["Ga", 0.0014, 0.3341, 0.0538], ["N", 0.0, 0.5, 0.0675], ["N", 0.1667, 0.8333, 0.0675], ["N", 0.0, 0.0, 0.0675], ["N", 0.1667, 0.3333, 0.0675], ["N", 0.3333, 0.6667, 0.0675], ["N", 0.3333, 0.1667, 0.0675], ["N", 0.5, 0.5, 0.0675], ["N", 0.6667, 0.8333, 0.0675], ["N", 0.5, 0.0, 0.0675], ["N", 0.6667, 0.3333, 0.0675], ["N", 0.8333, 0.6667, 0.0675], ["N", 0.8333, 0.1667, 0.0675], ["Ga", 0.0, 0.5, 0.1082], ["Ga", 0.1667, 0.8333, 0.1082], ["Ga", 0.0, 0.0, 0.1082], ["Ga", 0.1667, 0.3333, 0.1082], ["Ga", 0.3333, 0.6667, 0.1082], ["Ga", 0.3333, 0.1667, 0.1082], ["Ga", 0.5, 0.5, 0.1082], ["Ga", 0.6667, 0.8333, 0.1082], ["Ga", 0.5, 0.0, 0.1082], ["Ga", 0.6667, 0.3333, 0.1082], ["Ga", 0.8333, 0.6667, 0.1082], ["Ga", 0.8333, 0.1667, 0.1082], ["N", 0.1667, 0.6667, 0.1216], ["N", 0.3333, 1.0, 0.1216], ["N", 0.1667, 0.1667, 0.1216], ["N", 0.3333, 0.5, 0.1216], ["N", 0.5, 0.8333, 0.1216], ["N", 0.5, 0.3333, 0.1216], ["N", 0.6667, 0.6667, 0.1216], ["N", 0.8333, 1.0, 0.1216], ["N", 0.6667, 0.1667, 0.1216], ["N", 0.8333, 0.5, 0.1216], ["N", 0.0, 0.8333, 0.1216], ["N", 1.0, 0.3333, 0.1216], ["Ga", 0.1667, 0.6667, 0.1624], ["Ga", 0.3333, 1.0, 0.1624], ["Ga", 0.1667, 0.1667, 0.1624], ["Ga", 0.3333, 0.5, 0.1624], ["Ga", 0.5, 0.8333, 0.1624], ["Ga", 0.5, 0.3333, 0.1624], ["Ga", 0.6667, 0.6667, 0.1624], ["Ga", 0.8333, 1.0, 0.1624], ["Ga", 0.6667, 0.1667, 0.1624], ["Ga", 0.8333, 0.5, 0.1624], ["Ga", 0.0, 0.8333, 0.1624], ["Ga", 1.0, 0.3333, 0.1624], ["N", 0.0, 0.5, 0.1757], ["N", 0.1667, 0.8333, 0.1757], ["N", 0.0, 0.0, 0.1757], ["N", 0.1667, 0.3333, 0.1757], ["N", 0.3333, 0.6667, 0.1757], ["N", 0.3333, 0.1667, 0.1757], ["N", 0.5, 0.5, 0.1757], ["N", 0.6667, 0.8333, 0.1757], ["N", 0.5, 0.0, 0.1757], ["N", 0.6667, 0.3333, 0.1757], ["N", 0.8333, 0.6667, 0.1757], ["N", 0.8333, 0.1667, 0.1757], ["Ga", 0.0, 0.5, 0.2165], ["Ga", 0.1667, 0.8333, 0.2165], ["Ga", 0.0, 0.0, 0.2165], ["Ga", 0.1667, 0.3333, 0.2165], ["Ga", 0.3333, 0.6667, 0.2165], ["Ga", 0.3333, 0.1667, 0.2165], ["Ga", 0.5, 0.5, 0.2165], ["Ga", 0.6667, 0.8333, 0.2165], ["Ga", 0.5, 0.0, 0.2165], ["Ga", 0.6667, 0.3333, 0.2165], ["Ga", 0.8333, 0.6667, 0.2165], ["Ga", 0.8333, 0.1667, 0.2165], ["N", 0.1667, 0.6667, 0.2298], ["N", 0.3333, 1.0, 0.2298], ["N", 0.1667, 0.1667, 0.2298], ["N", 0.3333, 0.5, 0.2298], ["N", 0.5, 0.8333, 0.2298], ["N", 0.5, 0.3333, 0.2298], ["N", 0.6667, 0.6667, 0.2298], ["N", 0.8333, 1.0, 0.2298], ["N", 0.6667, 0.1667, 0.2298], ["N", 0.8333, 0.5, 0.2298], ["N", 0.0, 0.8333, 0.2298], ["N", 1.0, 0.3333, 0.2298], ["H", 0.3333, 1.0, 0.2511], ["H", 0.1667, 0.1667, 0.2511], ["H", 0.3333, 0.5, 0.2511], ["H", 0.5, 0.8333, 0.2511], ["H", 0.6667, 0.6667, 0.2511], ["H", 0.6667, 0.1667, 0.2511], ["H", 0.8333, 0.5, 0.2511], ["H", 0.0, 0.8333, 0.2511], ["H", 1.0, 0.3333, 0.2511], ["O", 0.8653, 0.0438, 0.912], ["N", 0.5957, 0.3993, 0.8385], ["Si", 0.3874, 0.7091, 0.9005], ["Ta", 0.0233, 0.1742, 0.9409], ["N", 0.8055, 0.4648, 0.7957], ["O", 0.5572, 0.9051, 0.6581], ["Si", 0.9408, 0.9191, 0.6732], ["N", 0.9771, 0.6292, 0.8403], ["N", 0.5984, 0.5661, 0.6831], ["O", 0.4744, 0.0099, 0.9652], ["O", 0.0023, 0.0317, 0.9635], ["O", 0.3788, 0.9406, 0.837], ["Si", 0.1896, 0.1579, 0.8734], ["Si", 0.3501, 0.2554, 0.9328], ["O", 0.8579, 0.1888, 0.8692], ["N", 0.1701, 0.3427, 0.959], ["O", 0.4025, 0.5793, 0.7209], ["N", 0.2052, 0.1445, 0.9123], ["Ta", 0.9624, 0.46, 0.6962], ["N", 0.0837, 0.7483, 0.8572], ["Si", 0.0427, 0.6757, 0.9469], ["Ta", 0.4784, 0.0162, 0.7425], ["O", 0.2174, 0.2035, 0.7716], ["O", 0.0554, 0.4555, 0.8648], ["Ta", 0.7636, 0.5753, 0.8279], ["O", 0.7126, 0.5446, 0.9192], ["Si", 0.3012, 0.49, 0.9428], ["N", 0.1563, 0.5967, 0.7067], ["O", 0.3462, 0.7147, 0.624], ["O", 0.3852, 0.417, 0.9289], ["Ta", 0.7665, 0.6358, 0.7098], ["O", 0.4531, 0.3627, 0.7244], ["Si", 0.6938, 0.2873, 0.7884], ["Si", 0.9202, 0.2742, 0.6345], ["O", 0.3199, 0.1855, 0.9631], ["O", 0.4205, 0.6567, 0.7833], ["O", 0.5575, 0.156, 0.8766], ["N", 0.2938, 0.8498, 0.6648], ["O", 0.8422, 0.2968, 0.7706], ["Si", 0.5422, 0.1515, 0.9095], ["O", 0.0633, 0.2935, 0.6201], ["O", 0.9062, 0.7772, 0.8994], ["Si", 0.2064, 0.1988, 0.6893], ["O", 0.7154, 0.7851, 0.9303], ["N", 0.001, 0.5112, 0.9593], ["O", 0.1772, 0.8596, 0.7054], ["O", 0.7264, 0.9189, 0.869], ["Si", 0.9525, 0.4645, 0.7834], ["Ta", 0.4059, 0.2507, 0.7577], ["N", 0.6839, 0.6423, 0.7411], ["N", 0.8744, 0.1951, 0.9599], ["O", 0.9412, 0.3454, 0.6643], ["O", 0.3148, 0.7738, 0.8806], ["O", 0.7831, 0.6364, 0.6251], ["O", 0.3823, 0.6146, 0.9652], ["N", 0.8448, 0.3341, 0.6103], ["O", 0.8277, 0.5008, 0.7123], ["N", 0.6447, 0.1789, 0.8158], ["Si", 0.9416, 0.3364, 0.8846], ["O", 0.9028, 0.2977, 0.7189], ["O", 0.0131, 0.3175, 0.9134], ["N", 0.2881, 0.1068, 0.6746], ["O", 0.0786, 0.5688, 0.7631], ["Ta", 0.6733, 0.9355, 0.9319], ["N", 0.5655, 0.2191, 0.7639], ["O", 0.7077, 0.6783, 0.8545], ["O", 0.0321, 0.8795, 0.65], ["O", 0.9565, 0.1495, 0.7542], ["Ta", 0.5747, 0.6082, 0.7753], ["Ta", 0.4184, 0.361, 0.8256], ["O", 0.8404, 0.381, 0.9015], ["O", 0.0103, 0.6241, 0.6708], ["O", 0.4683, 0.0424, 0.7035], ["Si", 0.841, 0.191, 0.7454], ["O", 0.673, 0.9267, 0.9691], ["Ta", 0.262, 0.6146, 0.7425], ["O", 0.7126, 0.3554, 0.959], ["O", 0.2021, 0.0782, 0.6164], ["N", 0.717, 0.6722, 0.8006], ["N", 0.476, 0.4146, 0.7835], ["O", 0.6518, 0.8228, 0.6191], ["N", 0.2053, 0.8064, 0.9581], ["O", 0.1561, 0.1832, 0.7207], ["N", 0.0256, 0.0728, 0.8654], ["N", 0.0595, 0.0987, 0.6685], ["O", 0.4571, 0.9928, 0.62], ["Si", 0.6213, 0.7595, 0.8591], ["O", 0.272, 0.0622, 0.8705], ["Si", 0.0483, 0.776, 0.8914], ["Ta", 0.6531, 0.6574, 0.6457], ["N", 0.242, 0.6626, 0.8287], ["Si", 0.3846, 0.6498, 0.8173], ["Si", 0.8099, 0.7093, 0.9274], ["O", 0.9103, 0.822, 0.7008], ["Si", 0.2632, 0.7951, 0.8501], ["N", 0.3718, 0.8141, 0.746], ["Si", 0.1598, 0.0427, 0.649], ["Si", 0.4384, 0.4743, 0.7036], ["Si", 0.1273, 0.2404, 0.7505], ["Si", 0.07, 0.5369, 0.8358], ["O", 0.5305, 0.7649, 0.8324], ["O", 0.5047, 0.6898, 0.8841], ["N", 0.511, 0.2758, 0.923], ["N", 0.7767, 0.8618, 0.6619], ["Si", 0.8783, 0.0543, 0.8763], ["O", 0.3614, 0.4998, 0.8258], ["O", 0.658, 0.1186, 0.923], ["O", 0.8038, 0.1015, 0.6343], ["N", 0.9076, 0.7087, 0.9559], ["O", 0.4984, 0.5411, 0.624], ["O", 0.3706, 0.0066, 0.917], ["Ta", 0.8679, 0.3446, 0.94], ["Si", 0.2254, 0.999, 0.9021], ["Si", 0.3694, 0.8961, 0.9439], ["O", 0.0513, 0.6637, 0.9131], ["O", 0.2743, 0.5648, 0.9156], ["Si", 0.6247, 0.4222, 0.9412], ["O", 0.0192, 0.4288, 0.8102], ["N", 0.4661, 0.8345, 0.9259], ["Si", 0.3164, 0.9807, 0.6886], ["O", 0.3686, 0.1735, 0.816], ["O", 0.5811, 0.4868, 0.9663], ["O", 0.6821, 0.0673, 0.7423], ["O", 0.3026, 0.3015, 0.8593], ["O", 0.3091, 0.3665, 0.6827], ["Si", 0.1592, 0.7291, 0.6858], ["Ta", 0.4977, 0.1405, 0.8383], ["Si", 0.4108, 0.861, 0.6412], ["O", 0.1803, 0.4048, 0.7501], ["O", 0.3279, 0.0556, 0.7464], ["Si", 0.705, 0.9412, 0.6448]]}, "definitions": "The barrier for holes is the channel's valence edge less the insulator's, and that for electrons is the insulator's conduction edge less the channel's. By our own rule, the glass's valence edge passes over one filled level for every 20 anions, which in oxides usually puts it 0.2 to 0.7 eV under the highest, and with nitrogen can put it further. Its conduction edge passes over up to as many empty levels that are spread over fewer than ten atoms.", "run_times": ["r²SCAN and HSE06 on the channel's crystal (4 atoms): 11 s on 16 vCPUs (Intel Xeon).", "melt, quench and vibrations of the glass with PET-MAD, 6 runs (115 atoms): 1,551 to 2,114 s each on 4 vCPUs (AMD EPYC).", "r²SCAN relaxation of the glass in the DFT code, 6 runs (115 atoms): 243 to 648 s each on 16 vCPUs (AMD EPYC, Intel Xeon).", "levels of the glass in the DFT code, once with HSE06 and twice with dielectric-dependent PBE0, 6 runs (115 atoms): 191 to 747 s each on 16 vCPUs (AMD EPYC, Intel Xeon).", "melt and quench of the insulator on the channel with PET-MAD, 10 runs (299 atoms): 1,146 to 1,755 s each on 16 vCPUs (AMD EPYC, Intel Xeon).", "r²SCAN relaxation of the stack in the DFT code, 10 runs (389 atoms): 468 to 1,079 s each on 16 vCPUs (AMD EPYC, Intel Xeon)."]}